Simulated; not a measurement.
{"film": "Ni2Al3", "face": "Ni₂Al₃(10-11)", "precursor": "Ni(iPr-amd)2", "co_reactants": ["Al(N(CH3)2)3", "H2"], "abbreviations": {"HiPr-amd": "N,N'-diisopropylacetamidine, C8H18N2", "iPr-amd": "N,N'-diisopropylacetamidinate, C8H17N2"}, "about": "A calculated cycle of thermal atomic layer deposition (ALD), in growth on one face of the film itself, so it says nothing of nucleation on another material. Its values are calculated, and use a measurement only where they say so. The precursor and the process may never have been tried, and volatility wasn't calculated. * marks an adsorbed species, (g) a gas and (s) a solid. Formulas show which atoms are joined, and no multiple bonds.", "caveat": "In rev-vdW-DF2's tests of this slab with Cl, CO and an adatom, a finer k-mesh than the energies' moved an energy of adsorption by up to 0.01 eV (0.9%), a wider cell (where the site was the same) by 0.01 eV (0.9%), and more held layers by 0.04 eV (2.9%), where the percentages are of those energies' mean size.", "series": ["Thermal ALD on Ni₂Al₃(10-11) with Al(N(CH3)2)3 and then H2, in which the metal's precursor changes", "Thermal ALD on Ni₂Al₃(10-11) from Ni(iPr-amd)2, in which the co-reactant changes", "Thermal ALD from Ni(iPr-amd)2 and Al(N(CH3)2)3 and then H2, in which the film or its face changes"], "conditions": "Ni(iPr-amd)2 at 10 Pa for 2 s, then Al(N(CH3)2)3 at 100 Pa for 10 s, then H2 at 100 Pa for 10 s, each followed by 5 s in vacuum. Single Al(N(CH3)2)3 units are in equilibrium with larger molecules, which are taken to land as such units with no barrier.", "method": {"slab": "The slab was cut from the crystal at rev-vdW-DF2's lattice (a = 4.023, c = 4.895 Å), and is 8.5 Å thick, with its lowest 56% of atoms held and Al outermost. In rev-vdW-DF2 it had the lowest surface energy of 27 endings of 9 low-index faces that aren't polar, each in its smallest cell, at chemical potentials midway between those of the film's equilibria with its two neighbouring solids.", "dft": "Plane-wave PAW DFT in our DFT code. Each adsorbed fragment and each step was calculated alone on a slab about 11 to 14 Å wide. Learned potentials proposed poses and paths, and rev-vdW-DF2 gave the structures and the adsorbates' harmonic vibrations. r²SCAN+rVV10, optB88-vdW and RPBE are single points on those. optB88-vdW is close kin to rev-vdW-DF2, so their agreement shows little. RPBE has no dispersion, and can leave a molecule unbound on those structures, which acts as a false barrier to its landing, so its kinetics means little for bulky precursors.", "network": "The steps were listed by rule: the loss of each ligand, the scissions of small fragments, chosen transfers of H and of ligands, and the ways to volatile products. A step outside that list may be faster. A metal complex or silane that any of our cycles doses is taken only in the pose in which it lands, even where a step makes it on the face. Some have a form that is lower by 0.2 to about 2 eV, so such a step can be far too slow. A larger ligand breaks down only by the one or two routes that a rough search with the learned potential PET-MAD found easiest, and takes H in one order. That choice matters: for one Ru precursor, adding other cycles' carbon fragments cut the growth 7 to 600 times, and the precursor's own deposition thousands of times. The co-reactant by itself runs on all this cycle's steps, which depend on the precursor's ligands, so its own deposit, and whether growth counts as self-limited, can differ greatly between cycles on one face.", "rates": "Harmonic transition-state theory, on the adsorbates' own modes less a saddle's lowest, with those under 50 cm⁻¹ raised to that, and ideal gases with their full entropy. There's no tunnelling, and equivalent paths count once. Diffusion and a molecule's landing in its adsorbed state are assumed to have no barrier. An atom joins or leaves a solid, with no barrier, as a bare adatom. On a flat face a lone one usually lies well above the solid, so the last ligand may leave more easily at a real step or island. A metal atom can also do so with one of the face's O, as at a kink, and in a further run with one halogen. Either can give etching, which may or may not be real. Where DFT's layers of a compound film's own elements, or of Al or Zn, gather into islands, atoms also pass straight between those and the solids, which can speed etching as well as growth, though a step's values are a lone adatom's. Other atoms first have to leave theirs.", "simulation": "Our own mean-field rate equations, with 15 sites a nm² and nothing fitted to measurements, ran from the clean face for up to 100 cycles. Residues can go on building up for thousands, so even a growth that isn't marked as still changing may later fall, or stop. By-products never return, one with a metal, Si or B but no C or H leaves no faster than its vapour pressure in that functional allows (where it isn't also a reactant, and the calculated solids and 100 Pa of O2 can make it up; RPBE's is often many powers of ten above the others', and can give false etching), and the face keeps its structure. In a cycle, residues stay on top and block the face, and a solid that their chemical potentials favour is only noted. The precursor was also run by itself, on the steps that all its cycles on this face share, and once more with its metal's carbides, nitrides, oxides and phosphides free to grow and one atomic layer of the film within reach. Any carbon of its own can also become graphite, with no barrier, in a third such run, and in no other. In those three its own O, and its N except on a nitride, are crowded as its other fragments are. No other solid has a surface of its own, so the model can miss the growth of an oxide that ends a real window. The cycles ended sooner only where they repeated exactly, or were very slow to integrate. Any others are marked as still changing if their deposit varied by over 5% plus 0.005 atoms a nm² in the last 30, unless they swing. A swing's mean can depend on the time steps. The metal and each calculated compound of the film's two elements can grow, with no barrier to nucleation or to mixing, though a bare metal atom reaches a compound only through its pure solid, and one atomic layer of the earlier film can react in each cycle, or in the whole of a reactant's run by itself. Many windows rest on that depth. Bare foreign adatoms that are under 1e-20 a site name no solid, unless the face also holds islands of them, or bare carbon chains.", "crowding": "A fragment's binding weakens as in DFT's layers of it, or of one with the same two or more atoms other than H, and steeply beyond the densest, which a small cell can make too sharp for a large ligand. Any other, and NH3, is raised by the layer's spreading pressure times its van der Waals footprint, and if it's volatile by at most its binding. Any attraction in DFT's layers is left out, unless single atoms gather into islands. A gas with a calculated vapour pressure counts as volatile above 1e-4 Pa, a sharp switch that can itself start or stop the growth. Only this cycle's own layers lend their curves, so another cycle on this face may crowd the same fragment differently. A molecule that may lie on top of the layer takes almost no room, so one that evaporates slowly can pile up past a layer. A metal complex's saddle is raised as its reactants are, and any other by the mean of its two sides. There are no hydrogen bonds between unlike species, so NH3 and H2O are hindered too much. In 5678 of our rev-vdW-DF2 calculations of a fragment or a saddle in a layer of another, made after this rule was chosen, the mean rise was 0.52 eV, and 0.80 eV by this rule, whose mean error was 0.50 eV (77% of the rises' mean size). 40% of those layers were of O, CO, Cl or F, and 75% on pure metals. A full layer can jam, since a step's products need their whole size in it, which can give a false lack of growth. Growth can be very sensitive to those sizes: making one residue 7% smaller cut one cycle's a hundredfold, and giving fragments that differ only in H their own sizes, in place of one, moved some onsets by over 200 K, in several functionals alike. The model also assumes that H crowds only H, that bare metal atoms crowd only each other, that a co-reactant's own O, N, halogen, Si, B, Al or Zn species crowd only each other (but for O beside a halide or oxide precursor), and that all the rest crowd each other. In DFT's layers those groups do crowd each other. The assumption stands in for a real layer's defects and for reactions on top of it, so the groups' amounts can add up to more than a real face holds. One further run has a single group. Where a layer was calculated in two cells, and its lone fragment binds more strongly in the wider one than in the narrower, that gain is left out, as is any smaller repulsion."}, "checks_against_measurements": ["This model missed our pass mark against published processes (70% of each outcome right, and temperatures within 50 K, better than guessing their median and 75% in order). So did an earlier version, whose cases guided its changes. It ran at its own doses, on flat faces, and is fitted to no case, but wasn't built blind to any. Growth counted, self-limited or not, at any temperature that the paper tried, unless one foreign solid stayed favoured. The figures are rev-vdW-DF2's. Its new cases are too few for a pass. Of 6 processes that grew the metal, it grew it in 3, but all of those are just old cases with one more dose. In 6 that grew an oxide or a nitride, it grew no metal, but nothing else either. For 7 precursors, its temperatures of decomposition were a mean 219 K from the published ones (42% of the absolute temperature; +162 K with its sign), or 120 K (23%; +40 K) if their carbon can become graphite, against 85 K for guessing their median. Many of the published ones are only upper bounds, and one is disputed. On the old cases, which are no test of the changes, it grew the metal in 19 of the 24 that did (RPBE in 4, and rev-vdW-DF2 in 2 if every adsorbate crowds every other), and wrongly in 3 of the 11 that didn't. It was off by 78 K (16%; +58 K) in 18 lowest reported temperatures of growth, against 47 K for guessing, and by 267 K (50%; +255 K) in 8 of decomposition, or 126 K (24%; +37 K) with graphite, against 86 K. Temperatures outside 50 to 650 °C count as those ends, and without graphite 9 of the 15 precursors didn't decompose below 650 °C. Most of the processes that grew the metal burn the ligands of Ru, Rh or Ir, and none confirms the model's growth from a chloride, or of a silicide or an aluminide.", "The model also missed our pass mark on published processes for Co, Cu, Ni, Pt, W and four nitrides, with no silicide or aluminide among them. They were listed beforehand, but the model was then changed after runs on closely related cycles, and a few weren't calculated. In rev-vdW-DF2 it grew the metal in 13 of 15 that did (7 if every adsorbate crowds every other, and 4 in RPBE), though two of those were only a Cu precursor's own decomposition. The count stayed at 13 until more of nitrogen's steps were added, which made it 14, but that came after these results had been seen, so the gain is no test. It grew the metal in just 2 of 12 more that had been set aside as poorer tests. It grew a conducting nitride in 2 of 10 that did, and only from 450 °C. Of 28 that gave an oxide, another nitride or nothing, it wrongly grew the conductor in 11 (4 with that crowding), and nothing in 14. With O₂ or O₃ as the only co-reactant, all 12 processes of Co, Cu, Ni and W really gave oxides, but it gave the metal in 7. It was off by a mean 122 K (23% of the absolute temperature; +89 K with its sign) in 11 lowest reported temperatures of growth, most of all on the nitrides, against 79 K for guessing their median. In 11 temperatures of decomposition, many only bounds and none on Cu or Ni, it was off by 264 K (51%; +264 K), or 135 K (26%; +84 K) with graphite, against 66 K. Those figures count as 650 °C the 2 that didn't grow below that, and the 7 that didn't decompose (1 with graphite).", "Against the tabulated enthalpies of 26 whole reactions of 12 precursors (halides, carbonyls and RuO₄), for each molecule of precursor, the mean absolute error was 1.57 eV (47% of the mean size) in rev-vdW-DF2, 1.59 (47%) in r²SCAN+rVV10, 1.94 (57%) in optB88-vdW and 1.76 (52%) in RPBE. Every one was too far uphill in every method, so the methods' spread doesn't show this error. VASP repeated three of them in all but RPBE, and was a further 0.05 to 0.36 eV uphill (2% to 13% of the error). In rev-vdW-DF2, 93 differences between them of over 0.3 eV (5.1 on average) were 15% off, and 95% had the right sign. So rev-vdW-DF2 missed our pass mark (0.5 eV and 15%). For 3 that burn two precursors' ligands, the mean absolute error was 5.53 eV (8.9% of the mean size) in rev-vdW-DF2, 4.46 (7.1%) in r²SCAN+rVV10, 5.67 (9.1%) in optB88-vdW and 4.88 (7.8%) in RPBE. So rev-vdW-DF2 missed our pass mark (the same).", "Against 15 barriers of small molecules on Ru, Rh, Ir and NiAl, derived from measurements (three are those of functionals that match molecular beams, one of them RPBE), the mean absolute error was 0.41 eV (46% of the mean size) in rev-vdW-DF2, 0.50 (55%) in r²SCAN+rVV10, 0.35 (39%) in optB88-vdW and 0.16 (18%) in RPBE. On average rev-vdW-DF2 put the 7 from the gas 0.56 eV (77%) too low, the 5 splittings on the surface 0.29 eV (31%) too low and the 3 recombinations 0.28 eV (22%) too high. In rev-vdW-DF2, 29 differences between them of over 0.2 eV (0.87 on average) were 58% off, and 86% had the right sign. So rev-vdW-DF2 missed our pass mark (0.2 eV and 25%, with differences under 50% off and 85% right in sign). RPBE met it. Trends between faces are barely tested. No measured case had a halogen, a precursor or a large ligand, or was on Mo or a silicide.", "Against 9 binding energies of H, O and small molecules on Ru, Rh and Ir, derived from measurements, the mean absolute error was 0.33 eV (29% of the mean size) in rev-vdW-DF2, 0.49 (43%) in r²SCAN+rVV10, 0.33 (29%) in optB88-vdW and 0.29 (25%) in RPBE. In rev-vdW-DF2, all of them were too strong. RPBE's error is mostly that of NH₃ and two alkanes, which it binds too weakly or not at all. In rev-vdW-DF2, 7 differences between them of over 0.2 eV (0.61 on average) were 25% off, and 100% had the right sign. So rev-vdW-DF2 missed our pass mark (0.2 eV and 25%, with differences under 50% off and 85% right in sign). Trends between faces are barely tested. No measured case had a halogen, a precursor or a large ligand, or was on Mo or a compound."], "this_network": {"fragments": 78, "steps": {"with a saddle": 114, "with no saddle on their lowest proposed path": 1, "with an estimated top": 1}, "layers": 15}, "how_steps_are_given": "Each functional's list is the reaction energy and the barrier (electronic, in eV), and log10 of the rate constant per second at 200, 300 and 400 °C. All are for the bare face, and count from reactants that lie apart, so crowding changes them. A rate is the constant times each reactant's coverage, and a landing's is for one site at its dose's pressure. The bonds and the prefactor are rev-vdW-DF2's, and the prefactor goes with the electronic barrier at 300 °C. The lists of fastest steps rank only scissions, chosen transfers and desorption, and not additions or most other reverse steps, which may be faster.", "cycle": {"simulation": "rev-vdW-DF2's at 525 °C", "outcome": "self-limited growth, off the film's composition, with solid C favoured", "its last cycle's balance for each Ni atom, to two figures, without traces but with side reactions, which an endless supply of gas can make huge": "Ni(iPr-amd)2(g) → Ni(s) + 1.5 CH3CH(CH3)NCHCH3(g) + 0.15 CH3C(CH3)NH(g) + 0.85 CH3CCH(g) + 1.6 C2H2(g) + 2.3 HCN(g) + 3.8 H2(g)", "route": "One closed route along that cycle's net flows, for one unit of Ni. Others run beside it, so its net reaction needn't be the balance. On balance this route takes up no Al(N(CH3)2)3 and H2.", "net": {"reaction": "Ni(iPr-amd)2(g) → Ni(s) + 2 CH3CH(CH3)NCHCH3(g) + 2 C2H2(g) + 2 HCN(g) + 3 H2(g)", "electronic energy, and free energy at 200, 300 and 400 °C with each gas at 1 bar, in eV": {"rev-vdW-DF2": [9.48, 2.37, 1.13, -0.12], "r²SCAN+rVV10": [10.4, 3.29, 2.05, 0.81], "optB88-vdW": [9.33, 2.21, 0.97, -0.27], "RPBE": [7.41, 0.29, -0.95, -2.19]}, "agreement": "The functionals disagree on the sign at 300 °C, where they differ by up to 3.00 eV, or 235% of its mean size.", "by_other_methods": {"about": "Enthalpy at 298 K, partly from measurement. The gases and the solid's free atoms are in each method, in Gaussians, with rev-vdW-DF2's vibrations. The atoms condense by their elements' measured enthalpies of sublimation (CRC Handbook, 2000), and a compound forms from its elements in rev-vdW-DF2. It has no spin–orbit coupling, whose lowering of a heavy atom would put deposition further downhill. No rate or simulation uses it. Against the tabulated enthalpies of 12 reductions of gaseous halides and oxides by H₂, the mean absolute error was 0.46 eV (20% of the mean size) in ωB97M-V, 0.55 (23%) in ωB97M(2) and 0.35 (15%) in CCSD(T). So ωB97M-V missed our pass mark (0.5 eV and 15%). On the 26 reactions by which the slabs' methods were checked, the mean absolute error was 0.72 eV (21% of the mean size) in ωB97M-V, 0.85 (25%) in ωB97M(2) and 0.32 (9.4%) in CCSD(T). On the 3 that burn ligands, the mean absolute error was 1.68 eV (2.7% of the mean size) in ωB97M-V, 1.68 (2.7%) in ωB97M(2) and 0.32 (2.1%) in CCSD(T) (on the 1 that gave a value). No scored case had Rh or Ir. The double hybrid ωB97M(2) can break down on Ni and Co complexes: it gives 4.0 eV for Ni(CO)4 → Ni + 4 CO, over twice CCSD(T)'s 1.9. No scored case had Co.", "enthalpy_at_25_°C_eV": {"ωB97M-V": 8.12, "ωB97M(2)": 8.22}}}, "doses": [{"dose": "Ni(iPr-amd)2", "sum": "Ni(iPr-amd)2(g) → Ni(s) + 2 CH3CH(CH3)NCHCH3(g) + 2 C2H2(g) + 2 HCN(g) + 3 H2(g)", "steps": [{"step": "Ni(iPr-amd)2(g) → Ni(iPr-amd)2*", "rev-vdW-DF2": [-5.19, 0.0, 3.6, 3.6, 3.6], "r²SCAN+rVV10": [-5.25, 0.0, 3.6, 3.6, 3.6], "optB88-vdW": [-5.4, 0.0, 3.6, 3.6, 3.6], "RPBE": [-2.07, 0.0, 3.6, 3.6, 3.6]}, {"step": "Ni(iPr-amd)2* → Ni(iPr-amd)* + iPr-amd*", "rev-vdW-DF2": [-1.27, 0.58, 7.4, 8.5, 9.3], "r²SCAN+rVV10": [-1.32, 0.67, 6.5, 7.7, 8.6], "optB88-vdW": [-1.24, 0.56, 7.6, 8.7, 9.4], "RPBE": [-1.87, 0.47, 8.6, 9.5, 10.1], "bonds_at_the_saddle": "Ni–N 2.77 Å", "log10_prefactor": 13.6}, {"step": "Ni(iPr-amd)* → Ni* + iPr-amd*", "rev-vdW-DF2": [-0.15, 2.2, 4.1, 5.4], "r²SCAN+rVV10": [-0.02, 1.27, -0.2, 2.1, 3.8], "optB88-vdW": [-0.18, 1.01, 2.6, 4.4, 5.7], "RPBE": [-0.37, 0.9, 3.8, 5.4, 6.5], "bonds_at_the_saddle": "Ni–N 4.30 Å", "log10_prefactor": 13.3}, {"step": "iPr-amd* → CH3CH(CH3)NCCH3* + CH3CH(CH3)N*", "times": "2", "rev-vdW-DF2": [-0.87, 0.56, 7.3, 8.2, 8.8], "r²SCAN+rVV10": [-0.97, 0.57, 7.2, 8.1, 8.7], "optB88-vdW": [-0.95, 0.48, 8.2, 8.9, 9.4], "RPBE": [-0.47, 0.93, 3.4, 5.0, 6.1], "bonds_at_the_saddle": "C–N 2.02 Å", "log10_prefactor": 13.1}, {"step": "CH3CH(CH3)N* → CH3C(CH3)N* + H*", "times": "2", "rev-vdW-DF2": [0.11, 0.64, 7.5, 8.4, 9.1], "r²SCAN+rVV10": [0.1, 0.74, 6.4, 7.6, 8.4], "optB88-vdW": [0.08, 0.63, 7.6, 8.6, 9.2], "RPBE": [0.19, 0.56, 8.3, 9.1, 9.7], "bonds_at_the_saddle": "C–H 1.60 Å", "log10_prefactor": 14.1}, {"step": "CH3C(CH3)N* → CH3CCH3* + N*", "times": "2", "rev-vdW-DF2": [-0.82, 0.85, 5.6, 7.1, 8.1], "r²SCAN+rVV10": [-0.92, 0.75, 6.6, 7.9, 8.9], "optB88-vdW": [-0.91, 0.75, 6.5, 7.9, 8.8], "RPBE": [-0.93, 0.75, 6.6, 7.9, 8.9], "bonds_at_the_saddle": "C–N 2.47 Å", "log10_prefactor": 14.5}, {"step": "CH3CCH3* → CH3CCH2* + H*", "times": "2", "rev-vdW-DF2": [0.09, 1.07, 3.1, 4.9, 6.1], "r²SCAN+rVV10": [-0.04, 1.1, 2.8, 4.6, 5.9], "optB88-vdW": [0.06, 1.06, 3.2, 5.0, 6.2], "RPBE": [0.32, 1.17, 2.1, 4.0, 5.4], "bonds_at_the_saddle": "C–H 1.75 Å", "log10_prefactor": 14.3}, {"step": "CH3CCH2* → CH3CCH* + H*", "times": "2", "rev-vdW-DF2": [-0.38, 0.55, 8.3, 9.1, 9.8], "r²SCAN+rVV10": [-0.32, 0.6, 7.8, 8.8, 9.5], "optB88-vdW": [-0.46, 0.53, 8.5, 9.3, 9.9], "RPBE": [-0.36, 0.57, 8.1, 9.0, 9.7], "bonds_at_the_saddle": "C–H 1.75 Å", "log10_prefactor": 14.0}, {"step": "CH3CCH* → CH2CCH* + H*", "times": "2", "rev-vdW-DF2": [-0.08, 1.13, 2.1, 4.0, 5.3], "r²SCAN+rVV10": [-0.2, 1.1, 2.4, 4.2, 5.5], "optB88-vdW": [-0.1, 1.16, 1.7, 3.7, 5.0], "RPBE": [-0.04, 1.22, 1.2, 3.2, 4.6], "bonds_at_the_saddle": "C–H 1.63 Å", "log10_prefactor": 13.9}, {"step": "CH2CCH* → CH2CC* + H*", "times": "2", "rev-vdW-DF2": [0.5, 1.57, -1.8, 0.9, 2.8], "r²SCAN+rVV10": [0.51, 1.62, -2.3, 0.5, 2.4], "optB88-vdW": [0.44, 1.55, -1.6, 1.1, 3.0], "RPBE": [0.54, 1.62, -2.3, 0.5, 2.4], "bonds_at_the_saddle": "C–H 1.98 Å", "log10_prefactor": 14.7}, {"step": "CH2CC* → C2* + CH2*", "times": "2", "rev-vdW-DF2": [0.25, 1.26, 0.4, 2.7, 4.3], "r²SCAN+rVV10": [0.35, 1.3, 0.0, 2.3, 4.0], "optB88-vdW": [0.14, 1.22, 0.8, 3.0, 4.5], "RPBE": [0.21, 1.27, 0.3, 2.6, 4.2], "bonds_at_the_saddle": "C–C 2.08 Å", "log10_prefactor": 13.7}, {"step": "CH2* + N* → CH2N*", "times": "2", "rev-vdW-DF2": [1.19, 2.28, -10.5, -6.3, -3.3], "r²SCAN+rVV10": [1.33, 2.3, -10.7, -6.5, -3.5], "optB88-vdW": [1.28, 2.27, -10.4, -6.2, -3.3], "RPBE": [1.25, 2.3, -10.7, -6.5, -3.5], "bonds_at_the_saddle": "C–N 2.39 Å", "log10_prefactor": 13.8}, {"step": "CH2N* → HCN* + H*", "times": "2", "rev-vdW-DF2": [0.16, 1.25, 1.2, 3.3, 4.8], "r²SCAN+rVV10": [0.2, 1.31, 0.7, 2.9, 4.4], "optB88-vdW": [0.07, 1.22, 1.6, 3.6, 5.1], "RPBE": [0.24, 1.31, 0.6, 2.8, 4.4], "bonds_at_the_saddle": "C–H 1.92 Å", "log10_prefactor": 14.4}, {"step": "CH3CH(CH3)NCCH3* + H* → CH3CH(CH3)NCHCH3*", "times": "2", "rev-vdW-DF2": [-0.04, 0.47, 8.5, 9.4, 10.0], "r²SCAN+rVV10": [0.04, 0.56, 7.6, 8.6, 9.4], "optB88-vdW": [0.01, 0.51, 8.0, 9.0, 9.7], "RPBE": [-0.26, 0.21, 11.3, 11.7, 12.0], "bonds_at_the_saddle": "C–H 1.56 Å", "log10_prefactor": 13.5}, {"step": "CH3CH(CH3)NCHCH3* → CH3CH(CH3)NCHCH3(g)", "times": "2", "rev-vdW-DF2": [2.25, 2.25, -4.5, -0.5, 2.3], "r²SCAN+rVV10": [2.36, 2.36, -5.7, -1.4, 1.5], "optB88-vdW": [2.36, 2.36, -5.7, -1.5, 1.5], "RPBE": [1.06, 1.06, 8.1, 10.0, 11.2], "log10_prefactor": 19.3}, {"step": "HCN* → HCN(g)", "times": "2", "rev-vdW-DF2": [2.47, 2.47, -8.6, -4.1, -0.9], "r²SCAN+rVV10": [2.66, 2.66, -10.7, -5.8, -2.4], "optB88-vdW": [2.54, 2.54, -9.4, -4.7, -1.5], "RPBE": [1.73, 1.73, -0.8, 2.4, 4.6], "log10_prefactor": 17.6}, {"step": "C2* + H* → CHC*", "times": "2", "rev-vdW-DF2": [-0.35, 0.69, 5.4, 6.7, 7.6], "r²SCAN+rVV10": [-0.42, 0.62, 6.1, 7.3, 8.1], "optB88-vdW": [-0.23, 0.74, 4.8, 6.2, 7.2], "RPBE": [-0.44, 0.69, 5.4, 6.7, 7.6], "bonds_at_the_saddle": "C–H 1.71 Å", "log10_prefactor": 12.8}, {"step": "CHC* + H* → C2H2*", "times": "2", "rev-vdW-DF2": [-0.66, 0.93, 3.1, 4.8, 6.0], "r²SCAN+rVV10": [-0.63, 0.98, 2.6, 4.4, 5.7], "optB88-vdW": [-0.65, 0.95, 2.9, 4.6, 5.8], "RPBE": [-0.62, 1.01, 2.3, 4.1, 5.4], "bonds_at_the_saddle": "C–H 1.86 Å", "log10_prefactor": 13.0}, {"step": "C2H2* → C2H2(g)", "times": "2", "rev-vdW-DF2": [2.91, 2.91, -13.5, -8.2, -4.4], "r²SCAN+rVV10": [3.1, 3.1, -15.5, -9.8, -5.8], "optB88-vdW": [2.95, 2.95, -13.9, -8.5, -4.7], "RPBE": [2.28, 2.28, -6.8, -2.7, 0.2], "log10_prefactor": 17.4}, {"step": "2 H* → H2*", "times": "3", "rev-vdW-DF2": [0.8, 2.4, 4.2, 5.6], "r²SCAN+rVV10": [0.92, 1.19, 0.9, 3.0, 4.5], "optB88-vdW": [0.87, 1.13, 1.5, 3.5, 5.0], "RPBE": [0.73, 2.3, 4.2, 5.6], "bonds_at_the_saddle": "H–H 0.92 Å", "log10_prefactor": 13.4}, {"step": "H2* → H2(g)", "times": "3", "rev-vdW-DF2": [0.05, 0.05, 11.5, 11.4, 11.3], "r²SCAN+rVV10": [0.05, 0.05, 11.5, 11.4, 11.3], "optB88-vdW": [0.06, 0.06, 11.3, 11.3, 11.2], "RPBE": [-0.01, 0.0, 12.1, 11.9, 11.8], "log10_prefactor": 11.8}, {"step": "Ni* → Ni(s)", "reaction_energy_eV": {"rev-vdW-DF2": 0.06, "r²SCAN+rVV10": -0.2, "optB88-vdW": 0.13, "RPBE": 0.2}}]}]}, "competing_reactions": {"fastest_steps_of_each_reactant_and_ligand": {"Ni(iPr-amd)2*": [{"step": "Ni(iPr-amd)2* → Ni(iPr-amd)* + iPr-amd*", "values": "as above"}, {"step": "Ni(iPr-amd)2* → Ni(CH3CH(CH3)NC(CH3)NC(CH3)CH3)(iPr-amd)* + H*", "rev-vdW-DF2": [-0.07, 1.53, -1.4, 1.2, 3.0], "r²SCAN+rVV10": [-0.11, 1.63, -2.5, 0.3, 2.2], "optB88-vdW": [-0.14, 1.53, -1.4, 1.1, 3.0], "RPBE": [-0.1, 1.53, -1.4, 1.2, 3.0], "bonds_at_the_saddle": "C–H 1.99 Å", "log10_prefactor": 14.6}, {"step": "Ni(iPr-amd)2* + H* → Ni(iPr-amd)* + HiPr-amd*", "rev-vdW-DF2": [-0.66, 1.76, -4.6, -1.4, 0.8], "r²SCAN+rVV10": [-0.71, 1.87, -5.8, -2.4, 0.0], "optB88-vdW": [-0.56, 1.85, -5.6, -2.2, 0.2], "RPBE": [-0.92, 1.63, -3.2, -0.2, 1.8], "bonds_at_the_saddle": "Ni–N 2.94 Å, N–H 1.52 Å", "log10_prefactor": 14.1}, {"step": "Ni(iPr-amd)2* → Ni(iPr-amd)2(g)", "rev-vdW-DF2": [5.19, 5.19, -32.3, -22.7, -16.0], "r²SCAN+rVV10": [5.25, 5.25, -32.9, -23.2, -16.4], "optB88-vdW": [5.4, 5.4, -34.5, -24.5, -17.6], "RPBE": [2.07, 2.07, 0.9, 4.7, 7.3], "log10_prefactor": 22.9}], "Al(N(CH3)2)3*": [{"step": "Al(N(CH3)2)3* → Al(N(CH3)2)2* + N(CH3)2*", "rev-vdW-DF2": [-0.27, 0.89, 4.2, 5.8, 6.9], "r²SCAN+rVV10": [-0.32, 0.87, 4.5, 6.0, 7.1], "optB88-vdW": [-0.15, 0.94, 3.7, 5.4, 6.5], "RPBE": [-0.21, 0.92, 3.9, 5.5, 6.7], "bonds_at_the_saddle": "Al–N 2.92 Å", "log10_prefactor": 13.6}, {"step": "Al(N(CH3)2)3* → Al(N(CH3)2)3(g)", "rev-vdW-DF2": [3.16, 3.16, -13.7, -8.0, -4.0], "r²SCAN+rVV10": [3.33, 3.33, -15.5, -9.5, -5.3], "optB88-vdW": [3.27, 3.27, -14.9, -9.0, -4.9], "RPBE": [1.57, 1.57, 3.2, 5.9, 7.9], "log10_prefactor": 19.8}], "H2*": [{"step": "H2* → H2(g)", "values": "as above"}, {"step": "H2* → 2 H*", "rev-vdW-DF2": [-0.8, 0.24, 8.2, 8.4, 8.6], "r²SCAN+rVV10": [-0.92, 0.27, 7.9, 8.2, 8.4], "optB88-vdW": [-0.87, 0.26, 8.0, 8.3, 8.5], "RPBE": [-0.73, 0.32, 7.3, 7.7, 8.0], "bonds_at_the_saddle": "H–H 0.92 Å", "log10_prefactor": 10.6}], "iPr-amd*": [{"step": "iPr-amd* → CH3CH(CH3)NCCH3* + CH3CH(CH3)N*", "values": "as above"}, {"step": "iPr-amd* → CH3CH(CH3)NC(CH3)NC(CH3)CH3* + H*", "rev-vdW-DF2": [-0.14, 1.07, 2.4, 4.0, 5.1], "r²SCAN+rVV10": [-0.11, 1.09, 2.1, 3.8, 4.9], "optB88-vdW": [-0.19, 1.06, 2.5, 4.1, 5.2], "RPBE": [0.08, 1.61, -3.4, -0.8, 1.1], "bonds_at_the_saddle": "C–H 1.65 Å", "log10_prefactor": 13.4}], "N(CH3)2*": [{"step": "N(CH3)2* → CH3NCH2* + H*", "rev-vdW-DF2": [-0.18, 1.07, 3.3, 5.1, 6.4], "r²SCAN+rVV10": [-0.17, 1.13, 2.7, 4.6, 6.0], "optB88-vdW": [-0.26, 1.03, 3.8, 5.5, 6.7], "RPBE": [-0.09, 1.1, 3.1, 4.9, 6.2], "bonds_at_the_saddle": "C–H 2.08 Å", "log10_prefactor": 14.5}]}, "the_precursor_alone": {"about": "One dose and purge of the precursor on the clean face at 400 °C, in rev-vdW-DF2's simulation.", "gases_given_off_less_taken_up_per_nm2": {"H2(g)": 7.9, "CH3CH(CH3)NCHCH3(g)": 3.3, "Ni(iPr-amd)2(g)": -2.1, "CH3CCH(g)": 1.1, "C2H2(g)": 0.5, "CH3CH(CH3)NC(CH3)NC(CH3)CH3(g)": 0.012}, "left_on_each_nm2": {"N*": 4.2, "CH2CC*": 2.9, "Al(iPr-amd)*": 0.49, "CH*": 0.078, "C2*": 0.066, "C*": 0.051}, "one_of_its_routes": "Ni2Al3(s) + Ni(iPr-amd)2(g) → 3 NiAl(s) + 2 CH3CH(CH3)NCHCH3(g) + 2 CH3CCH(g) + 2 H2(g) + 2 N*", "steps": [{"step": "Ni(iPr-amd)2(g) → Ni(iPr-amd)2*", "values": "as above"}, {"step": "Ni(iPr-amd)2* → Ni(iPr-amd)* + iPr-amd*", "values": "as above"}, {"step": "Ni(iPr-amd)* → Ni* + iPr-amd*", "values": "as above"}, {"step": "iPr-amd* → CH3CH(CH3)NCCH3* + CH3CH(CH3)N*", "times": "2", "values": "as above"}, {"step": "CH3CH(CH3)N* → CH3C(CH3)N* + H*", "times": "2", "values": "as above"}, {"step": "CH3C(CH3)N* → CH3CCH3* + N*", "times": "2", "values": "as above"}, {"step": "CH3CCH3* → CH3CCH2* + H*", "times": "2", "values": "as above"}, {"step": "CH3CCH2* → CH3CCH* + H*", "times": "2", "values": "as above"}, {"step": "CH3CH(CH3)NCCH3* + H* → CH3CH(CH3)NCHCH3*", "times": "2", "values": "as above"}, {"step": "CH3CH(CH3)NCHCH3* → CH3CH(CH3)NCHCH3(g)", "times": "2", "values": "as above"}, {"step": "CH3CCH* → CH3CCH(g)", "times": "2", "rev-vdW-DF2": [2.66, 2.66, -10.2, -5.4, -2.0], "r²SCAN+rVV10": [2.8, 2.8, -11.7, -6.6, -3.0], "optB88-vdW": [2.72, 2.72, -10.8, -5.9, -2.4], "RPBE": [1.87, 1.87, -1.8, 1.6, 3.9], "log10_prefactor": 18.0}, {"step": "2 H* → H2*", "times": "2", "values": "as above"}, {"step": "H2* → H2(g)", "times": "2", "values": "as above"}, {"step": "Ni* → Ni(s)", "values": "as above"}, {"step": "Ni2Al3(s) → 2 NiAl(s) + Al*", "reaction_energy_eV": {"rev-vdW-DF2": 0.41, "r²SCAN+rVV10": 0.47, "optB88-vdW": 0.44, "RPBE": 0.33}}, {"step": "1/3 Ni(s) + Al* → 1/3 NiAl3(s)", "times": "3", "reaction_energy_eV": {"rev-vdW-DF2": -0.47, "r²SCAN+rVV10": -0.54, "optB88-vdW": -0.41, "RPBE": -0.43}}, {"step": "1/2 NiAl3(s) → 1/2 NiAl(s) + Al*", "times": "2", "reaction_energy_eV": {"rev-vdW-DF2": 0.09, "r²SCAN+rVV10": 0.14, "optB88-vdW": 0.04, "RPBE": 0.05}}]}, "by_thermodynamics": {"about": "Each reactant's most favourable overall reaction by itself or with the film, whatever its rate, among the calculated solids and this network's gases, by rev-vdW-DF2's free energy at 300 °C.", "Ni(iPr-amd)2": {"reaction": "5 Ni2Al3(s) + Ni(iPr-amd)2(g) → 11 NiAl(s) + 4 AlN(s) + 15/2 C(s) + 17/2 CH4(g)", "electronic energy, and free energy at 200, 300 and 400 °C with each gas at 1 bar, in eV": {"rev-vdW-DF2": [-15.51, -20.81, -21.74, -22.65], "r²SCAN+rVV10": [-16.55, -21.85, -22.79, -23.7], "optB88-vdW": [-15.92, -21.22, -22.16, -23.06], "RPBE": [-14.46, -19.77, -20.7, -21.61]}, "agreement": "The functionals agree on the sign at 300 °C, where they differ by up to 2.09 eV, or 10% of its mean size."}, "Al(N(CH3)2)3": {"reaction": "4 Ni2Al3(s) + [Al(N(CH3)2)3]2(g) → 8 NiAl(s) + 6 AlN(s) + 3 C(s) + 9 CH4(g)", "electronic energy, and free energy at 200, 300 and 400 °C with each gas at 1 bar, in eV": {"rev-vdW-DF2": [-16.7, -22.25, -23.23, -24.19], "r²SCAN+rVV10": [-18.12, -23.66, -24.64, -25.6], "optB88-vdW": [-17.19, -22.74, -23.72, -24.68], "RPBE": [-16.14, -21.69, -22.67, -23.63]}, "agreement": "The functionals agree on the sign at 300 °C, where they differ by up to 1.97 eV, or 8% of its mean size."}, "H2": "none"}, "decomposition_in_the_gas": {"method": "Single points in Gaussian bases in our DFT code, on PBE0-D3(BJ) structures, for the single steps that a search with the learned potential OrbMol-v2 found likeliest. Saddles have transition-state theory's rates, and bonds that break without one a ceiling, from rejoining at every collision. The rates are for 10 Pa of the vapour in 100 Pa of N2, and are forward ones alone, so less is lost where the products rejoin. Surfaces, chains and routes of several steps aren't counted, and can be far faster. Against 5 measured rates of silanes' and aluminium alkyls' eliminations at high pressure, the rates were off by a mean factor of 18.1 in ωB97M-V, 19.8 in PBE0-D3(BJ) and 86.0 in r²SCAN-D4. As free-energy barriers, in ωB97M-V, 8 differences between them of over 0.2 eV (0.68 on average) were 29% off, and 100% had the right sign. So ωB97M-V missed our pass mark (tenfold, with differences under 50% off and 85% right in sign). No transition metal's rate was checked, nor the slowing at low pressure. These rates aren't in the simulation.", "Ni(iPr-amd)2": {"no_result": "It isn't given here."}, "Al(N(CH3)2)3": {"fastest_at_400_°C": "Al(N(CH3)2)3 → AlH(N(CH3)2)2 + CH3NCH2", "doubts": ["These are the rates of the route through single Al(N(CH3)2)3 alone, and neither the vapour's rate nor a ceiling on it: at 300 °C it's mostly oligomers, which may decompose far faster by themselves.", "Some of these results are doubtful; see the notes after them."], "log10 of the calculated channels' forward rate per second at 200, 300 and 400 °C": {"ωB97M-V": [-10.5, -5.0, -1.2], "PBE0-D3(BJ)": [-9.6, -4.3, -0.5], "r²SCAN-D4": [-8.3, -3.2, 0.4], "ωB97M(2)": [-10.5, -5.0, -1.2], "CCSD(T)": [-10.8, -5.3, -1.4]}, "notes_on_the_results": {"doubts": ["The splitting of Al2(N(CH3)2)6 isn't counted as decomposition. In ωB97M-V, under 0.1% of the formula units in 10 Pa are single Al(N(CH3)2)3 at 100 °C, and 16.8% at 400 °C. The total lacks their reactions with each other, and the oligomers' own channels."]}}, "H2": {"fastest_at_400_°C": "H2 → 2 H", "log10 of a ceiling on the calculated channels' forward rate per second at 200, 300 and 400 °C": {"ωB97M-V": [-39.8, -31.6, -25.8], "PBE0-D3(BJ)": [-38.0, -30.1, -24.5], "r²SCAN-D4": [-39.4, -31.3, -25.6], "ωB97M(2)": [-39.8, -31.6, -25.8], "CCSD(T)": [-40.2, -31.9, -26.1]}}}}, "simulated_growth": {"about": "Simulated every 25 °C. Growth is the metal's atoms a nm² in the last cycle, and counts from 0.15. It's unlimited, as in chemical vapour deposition, if it's over 30 or if a dose of the precursor by itself still deposits over a quarter as much after 200 to 1,900 s of it, on the shared steps, which lack any traps or routes that this cycle's add. That deposit may then still be changing, by tenfold or more. What one reactant deposits otherwise is named at about that share, and etching is a net loss of the metal. Such rates assume an endless supply of gas. Self-limited growth needn't be saturated, since the cycle may clear the residues that stop a reactant by itself. A window is where growth is self-limited, the metal's share of the deposit is within 9 at.% of the film's, the precursor doesn't go on depositing with its residues, and no foreign solid is named. One is named only if it's favoured at the end of every dose (in unlimited growth, of the precursor's), among the elements and the incomplete set of compounds, nearly all binary, that were calculated. The face also has to hold over one atom a nm² of each of its foreign elements, even if only in whole ligands, so a solid may be favoured within a window too. Of several, the one that gains most for each of its atoms is named, though another may be more stable. Wherever growth passed those tests as self-limited, up to five cycles were also run with the precursor's dose 100 times as long, and likewise with that of any co-reactant with Al or Zn. The precursor's part of a deposit is its metal, and that co-reactant's is all the rest. Unless that part was then under 4.5 atoms a nm², or under 7.5 times the usual growth, whole runs followed with the dose 10 and 100 times as long, and one that swings gives its mean. A rise from one length to the next is steep if each usual dose's length adds over 0.15 atoms a nm², and over a quarter of the usual growth. Growth doesn't count as self-limited where that part passes 45 atoms a nm² (80 for the precursor on a metal, with a co-reactant of Si or B, or with one of Al or Zn where the precursor alone deposits under 0.15) with or after a steep rise, even if it then levels off. Where the hundredfold dose gave under 45, but over 13.5 and over 22.5 times the usual growth, a dose 1,000 times as long was run too, which counts only if its own rise is steep. All those runs start from the clean face, which a longer dose can poison sooner, so a rise can be missed. The amounts are given up to 400 °C, and not for the further runs. All four functionals put every checked deposition from a halide, a carbonyl or RuO4 too far uphill, by about half of its enthalpy's mean size, so a lack of growth, or etching, may be false even where they agree.", "doubt": "At 575 to 625 °C in rev-vdW-DF2; 575 to 625 °C in optB88-vdW the deposit rises in step with the precursor's dose, though the precursor alone deposits almost nothing. That run has only the shared steps, and may crowd the precursor's own O, N or Si differently, so either result may be false. As the precursor lands, a ligand already lets go of much of its hold on the metal, so its binding includes that, and its first barriers aren't those of the whole molecule. Whether a search finds such a form is partly chance, and can make similar precursors' binding differ by over 2 eV. The precursor's carbon has no sink in the model's main runs, so any that stays shuts the face, and limits the growth by assumption. A lack of deposition by the precursor alone, or a window's upper end, is therefore no sign that it's stable. In the other limit, if its carbon can also become graphite with no barrier, which may be too easy, the precursor alone still stops up to 650 °C in rev-vdW-DF2. Other residues, or fragments that don't reach bare C, can still shut the face, so that is no sign of stability either. At 325 °C in RPBE, where no growth is given, Ni starts to deposit within 200 more cycles, though perhaps not as the pure film. A functional was run so long at one temperature at most, so growth may start late at others too. Near or below the simulated amounts of N*, DFT's layers rebuild the face or react, so their saturation is unsure, and a real face may go on reacting.", "rev-vdW-DF2": {"outcomes": {"50 to 175 °C": "no growth of Ni2Al3, with solid AlN favoured", "200 °C": "no growth of Ni2Al3, with solid C favoured", "225 to 375 °C": "no growth of Ni2Al3, with solid AlN favoured", "400 to 475 °C": "growth, off the film's composition, with solid AlN favoured; the co-reactant by itself, from the clean face, goes on depositing its own metal", "500 °C": "growth, off the film's composition, with solid C favoured; the co-reactant by itself, from the clean face, goes on depositing its own metal", "575 to 625 °C": "growth, off the film's composition, with solid C favoured; the deposit rises steeply with a longer dose of Ni(iPr-amd)2, to several layers", "650 °C": "unlimited growth, off the film's composition, with solid C favoured"}, "°C": [100, 150, 200, 250, 300, 350, 400], "Ni in a cycle": [0, 0, 0.0076, 0.013, 0.019, 0.024, 0.32], "Al in a cycle": [0, 0, 0.0053, 0, 0, 0, 0], "Ni from the precursor alone, with no sink for its carbon": [0, 0, 0, 0, 0.0052, 0.0091, 0.0053], "Ni from the precursor alone, if its residues can form solids, and its carbon graphite, with no barrier": [0, 0, 0, 0, 0.0071, 0.024, 0], "atoms from Al(N(CH3)2)3 alone, in one dose after a long exposure of the clean face": [0, 0, 0, 0, 0, 0.029, 0.57], "still_changing_in_the_last_cycle": "50, 250 and 350 to 400 °C", "C left in broken ligands by its first dose": [8.8, 13, 9.3, 9.1, 8.9, 9.1, 9.0], "at_375_°C_where_the_cycles_give_no_growth": {"left_on_each_nm2": {"N*": 12, "Ni*": 6.5, "CH*": 4.0, "C*": 0.089}, "most_limiting_step": "C* + H* → CH*, in the dose and purge of H2. Its barrier on the bare face is 1.39 eV. Made ten times faster both ways, it raises the growth a few cycles later from 0.068 to 0.28, the most of 32 tried that pile up no residue. Over the last 20 of 200 more cycles the mean growth is 0.59 with that haste, and 0.15 without."}}, "r²SCAN+rVV10": {"outcomes": {"50 to 400 °C": "no growth of Ni2Al3, with solid AlN favoured", "425 to 525 °C": "no growth of Ni2Al3, with solid AlN favoured; the co-reactant by itself, from the clean face, goes on depositing its own metal", "550 to 575 °C": "growth, off the film's composition, with solid AlN favoured; the co-reactant by itself, from the clean face, goes on depositing its own metal", "600 °C": "growth, off the film's composition, with solid AlN favoured; the deposit rises steeply with a longer dose of Ni(iPr-amd)2, to several layers", "625 to 650 °C": "growth, off the film's composition; the deposit rises steeply with a longer dose of Ni(iPr-amd)2, to several layers"}, "°C": [100, 150, 200, 250, 300, 350, 400], "Ni in a cycle": [0.007, 0, 0, 0.011, 0.012, 0.0083, 0.013], "Al in a cycle": [0, 0, 0, 0, 0, 0, 0], "Ni from the precursor alone, with no sink for its carbon": [0, 0.013, 0, 0, 0, 0, 0], "Ni from the precursor alone, if its residues can form solids, and its carbon graphite, with no barrier": [0, 0.013, 0, 0, 0, 0, 0], "still_changing_in_the_last_cycle": "125, 450 and 500 to 550 °C", "C left in broken ligands by its first dose": [0.58, 2.0, 8.5, 10, 9.3, 8.3, 7.2], "at_400_°C_where_the_cycles_give_no_growth": {"left_on_each_nm2": {"N*": 8.5, "CH*": 4.2, "Ni*": 0.53}, "most_limiting_step": "The face is still slowly filling with N, of which the doses remove less than they bring."}}, "optB88-vdW": {"outcomes": {"50 to 350 °C": "no growth of Ni2Al3, with solid AlN favoured", "375 to 425 °C": "self-limited growth, off the film's composition, with solid AlN favoured", "450 to 475 °C": "growth, off the film's composition, with solid AlN favoured; the co-reactant by itself, from the clean face, goes on depositing its own metal", "500 °C": "growth, off the film's composition; the co-reactant by itself, from the clean face, goes on depositing its own metal", "575 to 625 °C": "growth, off the film's composition; the deposit rises steeply with a longer dose of Ni(iPr-amd)2, to several layers", "650 °C": "unlimited growth, off the film's composition, with solid C favoured"}, "°C": [100, 150, 200, 250, 300, 350, 400], "Ni in a cycle": [0, 0, 0.032, 0.011, 0.039, 0.12, 0.54], "Al in a cycle": [0, 0, 0, 0, 0, 0, 0], "Ni from the precursor alone, with no sink for its carbon": [0, 0, 0, 0, 0, 0.0093, 0.011], "Ni from the precursor alone, if its residues can form solids, and its carbon graphite, with no barrier": [0, 0, 0, 0, 0.0083, 0.0089, 0], "atoms a nm² in a cycle with longer doses of Al(N(CH3)2)3": {"375 °C, where a longer dose's amounts are still changing": {"times as long": [1, 10, 100], "Ni": [0.28, 0.05, 0.14]}}, "still_changing_in_the_last_cycle": "200 to 225, 275 and 325 to 375 °C", "C left in broken ligands by its first dose": [12, 10, 9.2, 9.3, 9.0, 9.0, 9.1], "at_350_°C_where_the_cycles_give_no_growth": {"left_on_each_nm2": {"N*": 12, "Ni*": 4.2, "CH*": 4.0, "C2*": 0.057}}}, "RPBE": {"outcomes": {"50 to 325 °C": "no growth of Ni2Al3, with solid AlN favoured", "350 to 400 °C": "self-limited growth, off the film's composition, with solid AlN favoured", "425 °C": "no growth of Ni2Al3, with solid AlN favoured", "450 °C": "no growth of Ni2Al3, with solid AlN favoured; the co-reactant by itself, from the clean face, goes on depositing its own metal", "475 to 525 °C": "growth, off the film's composition, with solid AlN favoured; the co-reactant by itself, from the clean face, goes on depositing its own metal", "550 to 575 °C": "self-limited growth, off the film's composition, with solid AlN favoured", "600 to 650 °C": "self-limited growth, off the film's composition"}, "°C": [100, 150, 200, 250, 300, 350, 400], "Ni in a cycle": [0, 0, 0, 0, 0, 0.58, 1.2], "Al in a cycle": [0, 0, 0, 0, 0, 0, 0], "Ni from the precursor alone, with no sink for its carbon": [0, 0, 0, 0, 0, 0, 0], "Ni from the precursor alone, if its residues can form solids, and its carbon graphite, with no barrier": [0, 0, 0, 0, 0, 0, 0], "still_changing_in_the_last_cycle": "325 to 350 and 450 to 550 °C", "C left in broken ligands by its first dose": [6.5, 6.1, 5.3, 4.6, 3.0, 1.7, 1.2], "at_325_°C_where_the_cycles_give_no_growth": {"left_on_each_nm2": {"N*": 13, "Ni*": 12, "CH3C(CH3)N*": 2.5, "CH*": 1.4}, "Ni in a cycle, as the mean of the last 20 of 200 more": 0.26, "most_limiting_step": "CH3C(CH3)N* + H* → CH3C(CH3)NH*, in the dose and purge of H2. Its barrier on the bare face is 1.61 eV. Made ten times faster both ways, it raises the growth a few cycles later from 0.2 to 1.1, the most of 16 tried that pile up no residue. Over the last 20 of 200 more cycles the mean growth is 1.3 with that haste, and 0.26 without."}}, "rev-vdW-DF2, if every adsorbate crowds every other": {"50 to 400 °C": "no growth of Ni2Al3, with solid AlN favoured", "425 to 650 °C": "no growth of Ni2Al3, with solid AlN favoured; the co-reactant by itself, from the clean face, goes on depositing its own metal"}}, "one_simulated_cycle": {"about": "Cycle 100 of rev-vdW-DF2's simulation at 525 °C, on each nm². Only the largest amounts are given.", "doses": [{"dose": "Ni(iPr-amd)2", "gases_given_off_less_taken_up": {"H2(g)": 9.0, "HCN(g)": 5.0, "CH3CH(CH3)NCHCH3(g)": 3.3, "C2H2(g)": 3.2, "Ni(iPr-amd)2(g)": -2.3, "CH3CCH(g)": 1.9, "CH3C(CH3)NH(g)": 0.35}, "left_after_its_purge": {"N*": 13, "Ni*": 12, "CH*": 2.0, "C*": 1.0, "C2*": 0.98}, "change_in_solids": {"Ni(s)": 2.3}}, {"dose": "Al(N(CH3)2)3", "gases_given_off_less_taken_up": {"H2(g)": 0.41, "C2H2(g)": 0.099, "HCN(g)": 0.098}, "left_after_its_purge": {"N*": 12, "Ni*": 12, "C*": 2.4, "CH*": 0.97, "C2*": 0.72}, "change_in_solids": {}}, {"dose": "H2", "gases_given_off_less_taken_up": {"H2(g)": -0.89, "C2H2(g)": 0.31, "HCN(g)": 0.13, "C2H4(g)": 0.0067}, "left_after_its_purge": {"Ni*": 12, "N*": 12, "C*": 2.0, "CH*": 2.0}, "change_in_solids": {}}]}, "simulated_window_up_to_400_°C": {"rev-vdW-DF2": "none", "r²SCAN+rVV10": "none", "optB88-vdW": "none", "RPBE": "none", "agreement": "No functional has one.", "rev-vdW-DF2, if every adsorbate crowds every other": "none", "self-limited growth, without the window's other conditions": {"rev-vdW-DF2": "none", "r²SCAN+rVV10": "none", "optB88-vdW": "375 to 400 °C", "RPBE": "350 to 400 °C"}}}